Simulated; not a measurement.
{"formula": "Bi14Mo5O36", "space_group": "C2", "property": "spin–orbit splittings at the band edges", "method": {"name": "r²SCAN with spin–orbit coupling", "program": "dft", "known_error": "In our tests on 11 semiconductors with no atom heavier than tellurium, r²SCAN's split-off energies were typically 5% under the measured ones (in Carrier and Wei, arXiv:cond-mat/0403409), while its gaps are usually too narrow, and its spin splittings have had only one test against measurement (Sakano et al., arXiv:1205.3005)."}, "notes": ["The bands, and so the gap, were made self-consistent with spin–orbit coupling, with no atom moved.", "Coordinates of k are in the reciprocal axes of the conventional cell."], "values": {"r²SCAN_gap_without_the_coupling_eV": 2.85, "r²SCAN_gap_with_the_coupling_eV": 2.75, "valence_top_at": "near k = (0, 0.46, 0)", "conduction_bottom_at": "near k = (0.15, 0, −0.34)", "valence_spin_splitting_meV": 1, "valence_spin_splitting_coefficient_α_eV_Å": "under 0.05", "conduction_spin_splitting_meV": 18}, "structure": {"cell": {"a": 34.482, "b": 5.665, "c": 8.664, "beta": 99.48}, "sites": [["Bi", "4c", 0.0262, 0.0002, 0.3269], ["Bi", "4c", 0.0518, 0.5, 0.6066], ["Bi", "4c", 0.1049, 0.4775, 0.2677], ["Bi", "4c", 0.1301, 0.9735, 0.5569], ["Bi", "4c", 0.1805, 0.008, 0.2253], ["Bi", "4c", 0.2101, 0.5618, 0.5322], ["Bi", "4c", 0.2414, 0.0035, 0.811], ["Mo", "2a", 0, 0.4903, 0], ["Mo", "4c", 0.0814, 0.9861, 0.9399], ["Mo", "4c", 0.1612, 0.516, 0.9008], ["O", "2b", 0, 0.213, 0.5], ["O", "2b", 0, 0.71, 0.5], ["O", "4c", 0.0136, 0.32, 0.8446], ["O", "4c", 0.0393, 0.6706, 0.0888], ["O", "4c", 0.0452, 0.8557, 0.7937], ["O", "4c", 0.0682, 0.1389, 0.1045], ["O", "4c", 0.0732, 0.2664, 0.4285], ["O", "4c", 0.0764, 0.7551, 0.4464], ["O", "4c", 0.1053, 0.1897, 0.8355], ["O", "4c", 0.1182, 0.7767, 0.0168], ["O", "4c", 0.1282, 0.6141, 0.7292], ["O", "4c", 0.1497, 0.213, 0.3778], ["O", "4c", 0.1525, 0.7272, 0.3924], ["O", "4c", 0.156, 0.3714, 0.0841], ["O", "4c", 0.1919, 0.3162, 0.819], ["O", "4c", 0.195, 0.7471, 0.9577], ["O", "4c", 0.1979, 0.9097, 0.625], ["O", "4c", 0.2317, 0.7316, 0.3423], ["O", "4c", 0.233, 0.2144, 0.3064]], "relaxed_in": "r²SCAN", "starting_structure": "a calculated one from the Materials Project"}, "ground_state": {"method": "r²SCAN", "program": "dft", "energy_above_hull_meV_per_atom": 1, "magnetic_order": "none"}, "notes_on_the_results": {"notes": ["Without the coupling, neither edge is a threefold level that lies clear of the other bands, so no split-off energy is given.", "Spins at the valence edge: the band's two branches lie 1.4 meV apart. The edge lies 0.103 Å⁻¹ from the zone-boundary point k = (0.5, 0.5, 0), where time reversal makes them meet, and under 1 meV higher than the band there. Near that point they have no splitting that is linear in k, or one with a coefficient under 0.05 eV Å.", "Spins at the conduction edge: the band's two branches lie 18 meV apart. The edge lies 0.122 Å⁻¹ from the zone-boundary point k = (0, 0, 0.5), where time reversal makes them meet, and 35 meV lower than the band there. That is more than the splitting, so the edge has been moved by something else, and no linear coefficient describes it. Close to that point the band's branches part by 2αk, with α of 0.47 eV Å roughly along [0 0 1] and 0.07 across it, which doesn't count as the edge's.", "The remaining notes are on the crystal's structure and ground state.", "Without spin–orbit coupling, a wide gap in r²SCAN of an oxide of Bi is typically within about 10% of the measured edge of absorption."]}, "run_times": {"this_property": ["r²SCAN+SOC single point with band energies (55 atoms, 15 k-points, with a search for the band edges over many further k-points): 3.7 h on 16 vCPUs (AMD EPYC)."]}}